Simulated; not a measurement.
{"formula": "Ni8Ga", "space_group": "I4/mmm", "property": "magnetocrystalline anisotropy and orbital moments", "method": {"name": "r²SCAN with spin–orbit coupling, in the projected form, by second variation, summed by tetrahedra, without the spins' canting", "program": "dft", "known_error": "On 20 ferromagnetic metals in our tests, given their measured structures and orders, it had the measured easy direction for 16 and the anisotropy constant within a factor of two for 10, but another order can reverse its sign. r²SCAN has no unique form for spins that can tilt. On 60 random magnets with small cells, in the DFT code but with smearing, older PAW data and coarser k-meshes, the spin–orbit part in its multicollinear form, which we trust less, differed from the projected form's by a median of 21%, and had the other sign for 6."}, "notes": ["The anisotropy is for 0 K, and includes the dipolar energy. We haven't tested the orbital moments against measurements.", "An element's sites are numbered as they come in the structure.", "The remaining notes are on the crystal's structure and ground state.", "r²SCAN can give a metal moments that are too large, or that the real one lacks, and can choose the wrong order."], "values": {"anisotropy_constant_MJ_per_m3": -0.49, "anisotropy_energy_meV_per_magnetic_atom": -0.037, "easy_plane_at_right_angles_to": "c", "direction_is_clear_of_the_k_point_error": true, "field_that_turns_it_out_of_the_plane_T": 2.3, "spin_magnetisation_T": 0.52, "orbital_moments_μB": {"spins along c": {"Ni1": 0.038, "Ni2": 0.038}, "spins along a": {"Ni1": 0.035, "Ni2": 0.043}}}, "structure": {"cell": {"a": 7.421, "c": 3.512}, "sites": [["Ni", "8h", 0.3318, 0.3318, 0], ["Ni", "8i", 0.3355, 0, 0], ["Ga", "2a", 0, 0, 0]], "relaxed_in": "r²SCAN", "starting_structure": "a calculated one from the Alexandria database"}, "ground_state": {"method": "r²SCAN", "program": "dft", "energy_above_hull_meV_per_atom": 25, "magnetic_order": "ferromagnetic"}, "notes_on_the_results": {"notes": ["Spin–orbit coupling is added to the collinear state by second variation. In r²SCAN the spin moments within atomic spheres are Ni1 0.57, Ni2 0.63, Ga −0.03 μB.", "The spins lie in the plane at right angles to c. Along c they cost 0.0367 meV per magnetic atom more, so K = −0.49 MJ/m³, to within about 0.05 from the k-points and how they are summed.", "In meV per magnetic atom, the energy along a less that along c is made of −0.0293 from spin–orbit coupling in second variation with smearing, −0.0077 from removing the smearing and +0.0003 from the dipolar fields between the atoms (without a sample's shape). Half the change in each element's spin–orbit energy is Ni −0.0280, Ga −0.0010. That splits what two elements cause together equally between them, and would add up to the first part if second order were exact.", "Orbital moments are means over a site's atoms, projected on orthogonalised (Löwdin) atomic orbitals, in second variation, and positive where parallel to the atom's spin.", "As a magnet it has no easy axis, and so no magnetic hardness.", "The dipolar part is summed over the spin density of the run without spin–orbit coupling. It leaves out each atom's field on itself, taking an atom to be all the points that lie nearest to it. With touching spheres as the atoms, it would be +0.0002 meV per magnetic atom, in place of +0.0003.", "In its projected form, r²SCAN sees the spin density only along the direction that is being tested, so a tilt of the spins away from that direction has no exchange field. Symmetry lets the spins cant when they lie along some of these directions. The projected form leaves out the energy of that canting, which can exceed the whole anisotropy, and reverse its sign.", "The finest k-mesh has 3,000 points. The directions' energies are summed on it by tetrahedra, which have no smearing but converge more slowly with the k-mesh. The density, the spin and orbital moments and the elements' shares have a Gaussian smearing of 0.1 eV. The PAW data and the cutoff, of 528 eV, are the defaults of the DFT code."]}, "run_times": {"this_property": ["r²SCAN single point (9 atoms, 375 k-points, spin-polarised): 17 s on 4 vCPUs (Intel Xeon).", "NumPy and SciPy, dipolar sum over the spin density: 4 s on 4 vCPUs (Intel Xeon).", "r²SCAN single point with force-theorem magnetic anisotropy, continued from the converged state (9 atoms, 375 k-points, 3,000-point k-mesh for the non-self-consistent bands, spin-polarised): 2.5 min on 4 vCPUs (Intel Xeon).", "Together these used 11 vCPU-minutes."]}}